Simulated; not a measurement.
{"series": "Knocking atoms off hydroxylated monoclinic HfO₂(001), with 7.6 bridging OH per nm², then modified (added HCl: 6 in the cell, or 5.7 per nm²), along the normal", "what_changes": "the kicked atoms", "about": "These values are gathered from the members' own records, and the series may have further members that aren't given here. A pair of members is compared in the methods that have both. The methods disagree on it if two put it in opposite orders, each by more than any stated margin, and it's otherwise too close to tell if one is within that margin. Signs are counted likewise. A percentage is null where the mean size is within the margin. Agreement between methods doesn't show that they're right.", "quantities": [{"quantity": "the least kick that takes it off, in eV", "methods_and_checks": ["Molecular dynamics in r²SCAN in VASP, on few k-points, with each threshold found to within 3%. Where surfaces are compared, each has one site, chosen for its few bonds to the host, and beside a foreign atom if any is. It needn't be the easiest site. A group's atoms all get the same velocity, and the threshold for a recoil of just one of them could be quite different. A sample was searched again in other functionals. Three thresholds in r²SCAN were checked against electron-beam damage. A threshold's largest part is the energy to free an atom, which was checked by 24 elements' cohesive energies, without zero-point or spin–orbit terms. In r²SCAN those are a mean of 0.36 eV (6%) off, and the differences between elements 0.51 eV (25%), of which 94% have the right sign. The three thresholds meet the marks that were set beforehand, and those differences miss theirs, of 20%. Neither check has a surface of this sort, so it's unchecked."], "members": [{"member": "Cl from atom 74, with 0 bonds to the rest", "note": "Its own record lists doubts.", "r²SCAN": 5.45}, {"member": "Hf(OH₂) from atom 66, with 6 bonds to Cl and O", "note": "HfCl₂(OH)₂(OH₂) leaves. Its own record lists doubts.", "r²SCAN": 13.3}, {"member": "H₂O from atom 72, with 1 bond to Hf", "note": "Its own record lists doubts.", "r²SCAN": 1.91}]}, {"quantity": "the frozen removal energy, in eV", "methods_and_checks": ["In VASP, on few k-points. The energy to take the kicked atoms far away with every atom frozen, theirs and the slab's, as single points on the r²SCAN structure. The slab and the free atoms are each neutral, and each the lowest that a few starting spins led to. The other methods start from r²SCAN's electronic states, and only rVV10 has long-range dispersion. Nothing relaxes, so it's more than a desorption energy. It can't be measured."], "members": [{"member": "Cl from atom 74, with 0 bonds to the rest", "note": "Its own record lists doubts.", "r²SCAN": 5.53, "r²SCAN+rVV10": 5.63, "PBEsol": 5.63, "RPBE": 5.1, "HSE06": 5.52}, {"member": "Hf(OH₂) from atom 66, with 6 bonds to Cl and O", "note": "Its own record lists doubts.", "r²SCAN": 24.75, "r²SCAN+rVV10": 25.26, "PBEsol": 24.5, "RPBE": 21.7, "HSE06": 24.94}, {"member": "H₂O from atom 72, with 1 bond to Hf", "note": "Its own record lists doubts.", "r²SCAN": 2.01, "r²SCAN+rVV10": 2.18, "PBEsol": 1.96, "RPBE": 1.23, "HSE06": 1.81}], "agreement": {"margin": 0.1, "all methods": {"on_each_member's_sign": {"agree": 3, "disagree": 0}, "on_each_pair's_order": {"agree": 3, "disagree": 0}}, "r²SCAN+rVV10 against r²SCAN": {"on_each_member's_sign": {"agree": 3, "disagree": 0}, "on_each_pair's_order": {"agree": 3, "disagree": 0}, "mean_difference": 0.26, "mean_absolute_difference_as_percent_of_the_mean_size": 2.4, "mean_absolute_difference_in_changes_between_members_as_percent_of_their_mean_size": 1.8}, "PBEsol against r²SCAN": {"on_each_member's_sign": {"agree": 3, "disagree": 0}, "on_each_pair's_order": {"agree": 3, "disagree": 0}, "mean_difference": -0.0667, "mean_absolute_difference_as_percent_of_the_mean_size": 1.2, "mean_absolute_difference_in_changes_between_members_as_percent_of_their_mean_size": 1.5}, "RPBE against r²SCAN": {"on_each_member's_sign": {"agree": 3, "disagree": 0}, "on_each_pair's_order": {"agree": 3, "disagree": 0}, "mean_difference": -1.42, "mean_absolute_difference_as_percent_of_the_mean_size": 13.2, "mean_absolute_difference_in_changes_between_members_as_percent_of_their_mean_size": 11.5}, "HSE06 against r²SCAN": {"on_each_member's_sign": {"agree": 3, "disagree": 0}, "on_each_pair's_order": {"agree": 3, "disagree": 0}, "mean_difference": -0.00667, "mean_absolute_difference_as_percent_of_the_mean_size": 1.2, "mean_absolute_difference_in_changes_between_members_as_percent_of_their_mean_size": 1.7}}}]}